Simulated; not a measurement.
{"formula": "VRuIr2", "space_group": "Ama2", "property": "orbital make-up of the electronic states", "method": {"name": "r²SCAN, with Löwdin's projections of the states", "program": "our DFT code", "known_error": "In our tests on 61 crystals, our DFT code and VASP agreed within 0.05 eV on a centre and 1 point on a share nine times in ten, but another choice of orbitals often changes a share by 10 to 60% of itself, and typically moves a centre by 0.1 eV, or by 0.3 for an early metal's d and 0.7 for a metal's p."}, "notes": ["Our DFT code projects the states on free atoms' orbitals, made orthogonal by Löwdin's method, and our own script averages over energy, so counts and shares are approximate.", "A shell's centre is the mean energy of the middle 80% of its filled states, over all its element's atoms, and its marks are the means around their 10% and 90% points. Its count includes its share of the bonds, so a formally empty shell has one too.", "Energies are from the Fermi level, and states are counted down to −12 eV, or −17 for V 3d. A shell may have gaps between its marks, so its centre is a mean and needn't be a level. Weight in a distant band can pull a mark far out, and the centre too.", "Densities of states are of both spins, and are converged to about 5%, except beside narrow peaks and in dips. Those at the Fermi level are averaged over about 0.1 eV, so beside a steep edge they take in its tail.", "The rest of the states lies in shells that aren't named, such as most elements' outer s, or in no orbital, as between the atoms. Most metals' empty p shells aren't projected on, so their neighbours' counts and shares take in part of that weight.", "These states are calculated without spin–orbit coupling, which would split Ir 5d."], "values": {"filled_shells": {"V 3d": {"electrons_per_atom": 3.9, "centre_eV": -2.13, "lower_mark_eV": -5.5, "upper_mark_eV": -0.3}, "Ru 4d": {"electrons_per_atom": 7.2, "centre_eV": -2.92, "lower_mark_eV": -5.6, "upper_mark_eV": -0.7}, "Ir 5d": {"electrons_per_atom": 7.8, "centre_eV": -3.69, "lower_mark_eV": -6.1, "upper_mark_eV": -1.0}}, "states_at_the_fermi_level_per_eV_per_atom": 0.75, "mean_states_per_eV_per_atom_in_ranges_from_the_fermi_level": {"−1.5 to 0 eV": 1.08, "−0.3 to 0 eV": 0.95, "0 to 0.3 eV": 0.58, "0 to 1.5 eV": 0.72}, "shares_at_the_fermi_level_percent": {"Ir 5d": 33, "Ru 4d": 33, "V 3d": 23, "the rest": 12}, "states_at_the_fermi_level_per_eV_per_atom_of_its_element": {"V 3d": 0.69, "Ru 4d": 0.98, "Ir 5d": 0.49}}, "structure": {"cell": {"a": 4.296, "b": 9.37, "c": 5.427}, "sites": [["V", "4b", 0.25, 0.1654, 0], ["Ru", "4b", 0.25, 0.4169, 0.2556], ["Ir", "4b", 0.25, 0.1679, 0.5014], ["Ir", "4b", 0.25, 0.4166, 0.7485]], "relaxed_in": "r²SCAN", "starting_structure": "a calculated one from the Open Quantum Materials Database"}, "ground_state": {"method": "r²SCAN", "program": "our DFT code", "energy_above_hull_meV_per_atom": 0, "magnetic_order": "none"}, "notes_on_the_results": {"notes": ["Within 1.5 eV of the Fermi level the density of states, per eV and atom and averaged over about 0.1 eV, is highest (1.61) at the upper end of that range. Within 1.5 eV of the Fermi level it is lowest (0.42) at +0.50 eV."]}, "run_times": {"this_property": ["Our DFT code, r²SCAN single point with density of states (8 atoms, 8×8×8 k-mesh, 2,940-point k-mesh for the density of states): 36 s on 16 vCPUs (AMD EPYC)."]}}